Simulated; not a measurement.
{"formula": "SrSn4Se8", "space_group": "R-3m", "property": "plasma frequency and Fermi velocity", "method": {"name": "r²SCAN+rVV10", "program": "The DFT code and BoltzTraP2 26.3.1", "known_error": "In our tests on 28 metals, its plasma frequencies missed the measured ones by 13% in the median and were mostly too high, most of all in the magnets Fe and FeSn, at 1.7 and 2.6 times the measured."}, "notes": ["BoltzTraP2 interpolated the bands from 72 irreducible k-points. The sums over the Fermi surface are at 300 K, without spin–orbit coupling. The plasma frequency is Drude's, unscreened. All electrons are taken to have one mean free path λ, which isn't calculated. Correlations that make electrons heavier are left out."], "values": {"plasma_frequency_eV": 2.4, "rms_fermi_velocity_1e5_m_per_s": 4.11, "resistivity_times_mean_free_path_1e-16_ohm_m2": 36.0, "lowest_plasma_frequency_eV": 1.25, "highest_plasma_frequency_eV": 2.81, "resistivity_times_mean_free_path_along_best_axis_1e-16_ohm_m2": 26.8, "resistivity_times_mean_free_path_along_worst_axis_1e-16_ohm_m2": 115}, "structure": {"cell": {"a": 7.835, "c": 22.345}, "sites": [["Sr", "3a", 0, 0, 0], ["Sn", "3b", 0, 0, 0.5], ["Sn", "9d", 0.5, 0, 0.5], ["Se", "6c", 0, 0, 0.2368], ["Se", "18h", 0.164, 0.836, 0.0951]], "relaxed_in": "r²SCAN+rVV10", "starting_structure": "a calculated one from the Alexandria database"}, "ground_state": {"method": "r²SCAN+rVV10", "program": "dft", "energy_above_hull_meV_per_atom": 84, "magnetic_order": "none"}, "notes_on_the_results": {"notes": ["The plasma frequency is 2.81 eV in the ab plane and 1.25 along c, with a root mean square of 2.40. On their own k-mesh, these sums have 0.40 states per eV and atom at the Fermi level.", "The resistivity times λ is 26.8 × 10⁻¹⁶ Ω m² in the ab plane and 115 along c, with a harmonic mean of 36.0."]}, "run_times": {"this_property": ["r²SCAN+rVV10 single point with band energies, 3 runs (13 atoms, 5×5×5 k-mesh): from 13 s (bands at 32 k-points) to 31 s (bands at 320 k-points) on 16 vCPUs (AMD EPYC), summing to 58 s.", "BoltzTraP2, band interpolation and Boltzmann transport, 2 runs (13 atoms, 4 bands): 3 s (32 irreducible k-points) and 3 s (72 irreducible k-points) on 4 vCPUs (AMD EPYC).", "Together these used 16 vCPU-minutes."]}}